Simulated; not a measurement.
{"material": "La(111) on SiC(110) (zinc blende structure)", "family": "metal films on ceramics with which they would react", "design": {"metal": "La(111)", "substrate": "SiC(110)"}, "interface": "La(111) on SiC(110) (zinc blende structure)", "metal_structure": "fcc", "model": "A clean film on a clean face, at 0 K. It is strained to a common cell with at least six of its atoms to a layer, and never to a smaller one or a multiple of that, even where the two lattices match, so it usually meets the face at many different sites. The work of adhesion is the work to part them, or twice the metal's surface energy if that is less. The contact angle follows from it by the Young–Dupré equation.", "method": "r²SCAN+rVV10 with PAW at 450 eV, in the DFT code. The learned potential PET-MAD searched for the face's reconstruction and the film's placing, and DFT relaxed the lowest that it found, with the ceramic's lower half held and the film's outer layers rigid. There is no dipole correction. Each material's crystal and surface energy, and an insulator's band edges, were calculated once beforehand, and aren't among this design's timed runs.", "check_against_measurements": {"summary": "This method failed its check. On 45 pairs that would react, changes in the work of adhesion were 1.3 J/m² from those of liquid drops, mostly read at second hand, where 0.45 was allowed and predicting none gives 0.94. Under half of the large changes had the right sign. The drops' works were divided by 0.78, for temperature. A real drop lies on the products of its reaction, while this film lies on the unreacted crystal. The angle was not scored, and the height and any barrier are unchecked.", "properties": {}}, "warnings": ["A barrier below about 1 eV may be no barrier at all, since r²SCAN's Fermi level stops near its own conduction edge, which lies up to 0.8 eV below HSE06's."], "work_of_adhesion_J_per_m2": 1.7, "work_to_part_J_per_m2": 3.18, "work_to_part_before_sides_relax_J_per_m2": 3.94, "work_to_part_by_PET_MAD_J_per_m2": 2.63, "given_back_as_sides_relax_J_per_m2": {"film": 0.17, "ceramic": 0.59}, "contact_angle_degrees": 0, "metal_surface_energy_J_per_m2": 0.85, "ceramic_surface_energy_mean_of_both_faces_J_per_m2": 3.4, "first_layer_above_highest_ceramic_atom_angstrom": 2.14, "first_layer_to_nearest_ceramic_atom": {"La–C": {"least_angstrom": 2.35, "mean_angstrom": 2.6, "film_atoms": 7, "film_atoms_near_the_least": 4, "near_means_within_angstrom": 0.35}, "La–Si": {"least_angstrom": 2.96, "mean_angstrom": 3.07, "film_atoms": 7, "film_atoms_near_the_least": 7, "near_means_within_angstrom": 0.35}}, "in_the_top_angstrom_of_a_cell_of_the_bare_face": "1 C and 1 Si", "area_angstrom2": 80.3, "film_principal_strains": [0.0085, -0.0393], "angle_as_laid_between_film_shortest_in_plane_bond_and_face_shortest_repeat_degrees": 31.2, "k_mesh": [4, 2, 1], "electron_barrier_with_HSE06_edges_eV": 0.71, "ceramic_HSE06_gap_on_its_mesh_eV": 2.22, "barrier_range_over_the_middle_atoms_eV": 0.27, "barrier_definition": "The bulk's HSE06 conduction edge, lined up on the electrostatic potential at the slab's middle atoms, less the slab's r²SCAN+rVV10 Fermi level. The range is the span of those atoms' line-ups. That span is between single sites of a thin, relaxed slab, and isn't the mean's error. In 173 test designs the innermost atoms alone moved the mean by at most about 0.25 eV.", "bulk_HSE06_and_r2SCAN_edges_seconds_on_16_CPUs": 9, "structure_relaxed_by_PET_MAD": {"cell_angstrom": [[-6.154, 0.0, 0.0], [-3.077, -13.055, 0.0], [0.0, 0.0, 30.083]], "elements": ["C", "C", "C", "C", "C", "C", "Si", "Si", "Si", "Si", "Si", "Si", "C", "C", "C", "C", "C", "C", "Si", "Si", "Si", "Si", "Si", "Si", "C", "C", "C", "C", "C", "C", "Si", "Si", "Si", "Si", "Si", "Si", "C", "C", "C", "C", "C", "C", "Si", "Si", "Si", "Si", "Si", "Si", "C", "C", "C", "C", "C", "C", "Si", "Si", "Si", "Si", "Si", "Si", "C", "C", "C", "C", "C", "C", "Si", "Si", "Si", "Si", "Si", "Si", "La", "La", "La", "La", "La", "La", "La", "La", "La", "La", "La", "La", "La", "La", "La", "La", "La", "La", "La", "La", "La", "La", "La", "La", "La", "La", "La", "La"], "positions_angstrom": [[-4.609, -5.4, 5.5], [-4.609, -1.049, 5.5], [-1.532, -5.4, 5.5], [-1.532, -1.049, 5.5], [-4.609, -9.752, 5.5], [-7.686, -9.752, 5.5], [-6.147, -8.902, 5.724], [-6.147, -4.551, 5.724], [-3.07, -8.902, 5.724], [-3.07, -4.551, 5.724], [-3.07, -0.199, 5.724], [-6.147, -0.199, 5.724], [-6.15, -7.581, 7.006], [-6.15, -3.229, 7.006], [-3.073, -7.581, 7.006], [-3.073, -3.229, 7.006], [-6.15, -11.932, 7.006], [-3.073, -11.932, 7.006], [-4.612, -6.517, 6.974], [-4.612, -2.166, 6.974], [-7.689, -6.517, 6.974], [-1.535, -2.166, 6.974], [-4.612, -10.869, 6.974], [-7.689, -10.869, 6.974], [-4.616, -5.44, 8.569], [-4.616, -1.088, 8.569], [-1.539, -5.44, 8.569], [-1.539, -1.088, 8.569], [-4.616, -9.791, 8.569], [-7.693, -9.791, 8.569], [-6.154, -8.703, 8.569], [-6.154, -4.352, 8.569], [-3.077, -8.703, 8.569], [-3.077, -4.352, 8.569], [-3.077, 0.0, 8.569], [0.0, 0.0, 8.569], [-6.153, -7.62, 10.108], [-6.153, -3.264, 10.121], [-3.076, -7.617, 10.1], [-3.077, -3.255, 10.075], [-6.154, -11.967, 10.097], [-3.076, -11.969, 10.126], [-4.617, -6.53, 10.101], [-4.617, -2.176, 10.103], [-1.535, -6.531, 10.095], [-1.534, -2.177, 10.102], [-4.614, -10.878, 10.113], [-7.692, -10.877, 10.113], [-4.613, -5.421, 11.627], [-4.615, -1.09, 11.65], [-1.543, -5.413, 11.611], [-1.537, -1.082, 11.649], [-4.61, -9.774, 11.669], [-7.693, -9.777, 11.665], [-6.154, -8.682, 11.682], [-6.154, -4.34, 11.7], [-3.072, -8.698, 11.665], [-3.08, -4.352, 11.601], [-6.155, -13.06, 11.638], [-9.224, -13.068, 11.698], [-6.16, -7.526, 13.183], [-6.169, -3.303, 13.287], [-3.07, -7.617, 13.151], [-3.086, -3.271, 13.06], [-6.151, -11.929, 13.105], [-3.061, -12.039, 13.262], [-4.566, -6.557, 13.128], [-4.605, -2.245, 13.152], [-7.721, -6.534, 13.106], [-1.557, -2.242, 13.137], [-4.566, -10.983, 13.127], [-7.712, -10.952, 13.152], [-6.006, -9.184, 15.113], [-8.992, -7.66, 15.635], [-6.061, -5.337, 15.442], [-6.099, -13.102, 15.224], [-9.203, -11.226, 15.894], [-12.203, -17.06, 15.323], [-9.191, -14.853, 15.75], [-7.961, -8.484, 18.559], [-5.333, -6.732, 18.196], [-8.207, -4.798, 18.356], [-8.139, -12.31, 18.714], [-11.233, -10.457, 18.216], [-7.959, -16.034, 18.692], [-11.356, -14.228, 18.205], [-10.742, -8.779, 21.563], [-7.665, -6.914, 21.563], [-4.588, -5.049, 21.563], [-10.742, -12.509, 21.563], [-7.665, -10.644, 21.563], [-10.742, -16.239, 21.563], [-7.665, -14.374, 21.563], [-6.639, -8.779, 24.583], [-9.716, -6.914, 24.583], [-6.639, -5.049, 24.583], [-6.639, -12.509, 24.583], [-9.716, -10.644, 24.583], [-12.793, -16.239, 24.583], [-9.716, -14.374, 24.583]]}, "structure_relaxed_by_DFT": {"cell_angstrom": [[-6.154, 0.0, 0.0], [-3.077, -13.055, 0.0], [0.0, 0.0, 30.083]], "elements": ["C", "C", "C", "C", "C", "C", "Si", "Si", "Si", "Si", "Si", "Si", "C", "C", "C", "C", "C", "C", "Si", "Si", "Si", "Si", "Si", "Si", "C", "C", "C", "C", "C", "C", "Si", "Si", "Si", "Si", "Si", "Si", "C", "C", "C", "C", "C", "C", "Si", "Si", "Si", "Si", "Si", "Si", "C", "C", "C", "C", "C", "C", "Si", "Si", "Si", "Si", "Si", "Si", "C", "C", "C", "C", "C", "C", "Si", "Si", "Si", "Si", "Si", "Si", "La", "La", "La", "La", "La", "La", "La", "La", "La", "La", "La", "La", "La", "La", "La", "La", "La", "La", "La", "La", "La", "La", "La", "La", "La", "La", "La", "La"], "positions_angstrom": [[-4.609, -5.4, 5.5], [-4.609, -1.049, 5.5], [-1.532, -5.4, 5.5], [-1.532, -1.049, 5.5], [-4.609, -9.752, 5.5], [-7.686, -9.752, 5.5], [-6.147, -8.902, 5.724], [-6.147, -4.551, 5.724], [-3.07, -8.902, 5.724], [-3.07, -4.551, 5.724], [-3.07, -0.199, 5.724], [-6.147, -0.199, 5.724], [-6.15, -7.581, 7.006], [-6.15, -3.229, 7.006], [-3.073, -7.581, 7.006], [-3.073, -3.229, 7.006], [-6.15, -11.932, 7.006], [-3.073, -11.932, 7.006], [-4.612, -6.517, 6.974], [-4.612, -2.166, 6.974], [-7.689, -6.517, 6.974], [-1.535, -2.166, 6.974], [-4.612, -10.869, 6.974], [-7.689, -10.869, 6.974], [-4.616, -5.44, 8.569], [-4.616, -1.088, 8.569], [-1.539, -5.44, 8.569], [-1.539, -1.088, 8.569], [-4.616, -9.791, 8.569], [-7.693, -9.791, 8.569], [-6.154, -8.703, 8.569], [-6.154, -4.352, 8.569], [-3.077, -8.703, 8.569], [-3.077, -4.352, 8.569], [-3.077, 0.0, 8.569], [0.0, 0.0, 8.569], [-6.155, -7.617, 10.11], [-6.154, -3.251, 10.108], [-3.077, -7.614, 10.099], [-3.078, -3.248, 10.066], [-6.155, -11.959, 10.093], [-3.077, -11.961, 10.132], [-4.619, -6.527, 10.094], [-4.617, -2.171, 10.094], [-1.536, -6.526, 10.093], [-1.538, -2.171, 10.095], [-4.618, -10.871, 10.115], [-7.69, -10.87, 10.118], [-4.619, -5.409, 11.603], [-4.613, -1.089, 11.638], [-1.536, -5.406, 11.597], [-1.544, -1.085, 11.635], [-4.617, -9.774, 11.677], [-7.693, -9.777, 11.681], [-6.157, -8.666, 11.697], [-6.155, -4.323, 11.684], [-3.076, -8.705, 11.664], [-3.078, -4.361, 11.582], [-6.157, -13.058, 11.632], [-9.231, -13.074, 11.7], [-6.157, -7.495, 13.214], [-6.157, -3.28, 13.275], [-3.072, -7.606, 13.131], [-3.076, -3.313, 13.06], [-6.159, -11.947, 13.111], [-3.078, -12.076, 13.279], [-4.565, -6.529, 13.103], [-4.582, -2.26, 13.129], [-7.736, -6.509, 13.104], [-1.569, -2.25, 13.128], [-4.574, -10.977, 13.156], [-7.735, -10.971, 13.175], [-6.101, -9.217, 15.087], [-9.15, -7.704, 15.538], [-6.106, -5.353, 15.343], [-6.1, -13.085, 15.195], [-9.288, -11.103, 15.855], [-12.239, -16.981, 15.332], [-9.199, -14.664, 15.568], [-8.391, -8.601, 18.712], [-5.407, -6.809, 18.417], [-8.314, -4.824, 18.634], [-8.193, -12.392, 18.702], [-11.512, -10.403, 18.611], [-8.315, -16.039, 18.583], [-11.409, -14.224, 18.471], [-10.403, -8.826, 21.598], [-7.326, -6.961, 21.598], [-4.249, -5.096, 21.598], [-10.403, -12.556, 21.598], [-7.326, -10.691, 21.598], [-10.403, -16.286, 21.598], [-7.326, -14.421, 21.598], [-6.3, -8.826, 24.618], [-9.377, -6.961, 24.618], [-6.3, -5.096, 24.618], [-6.3, -12.556, 24.618], [-9.377, -10.691, 24.618], [-12.454, -16.286, 24.618], [-9.377, -14.421, 24.618]]}, "work_of_adhesion_is_capped": "The calculated work to part is larger than the metal's own work of cohesion, so the work of adhesion is the latter. The work to part is the interface's, and a margin of under about 0.1 J/m² doesn't settle which would break first.", "notes_on_the_results": {"warnings": ["By PET-MAD's energies of known phases, these two would react, by 0.44 eV an atom. This is their contact before any new phase has grown."]}, "run_times": ["search of a film's placings with PET-MAD (100 atoms): 80 s on 16 vCPUs (AMD EPYC).", "r²SCAN+rVV10 relaxation of a slab, 5 runs (28 to 100 atoms): 65 to 285 s each on 16 vCPUs (AMD EPYC, Intel Xeon).", "r²SCAN+rVV10 levels of a slab (100 atoms): 134 s on 16 vCPUs (Intel Xeon)."]}